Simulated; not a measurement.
{"formula": "AgNiRuF6", "space_group": "P-31c", "property": "phonon spectrum", "method": {"name": "harmonic phonons by finite displacements in r²SCAN+U", "program": "The DFT code for the forces and phonopy 4.13 for the interpolation, with our own scripts for the force constants and sums", "known_error": "In our tests of r²SCAN on magnetic insulators, mostly with a U, the highest optical frequency at Γ, without any longitudinal shift, was typically 1% from the measured one and at worst 35% (17 crystals), and the entropy, which lacks the spins' part, up to 22% too low (4)."}, "notes": ["The force constants are from frozen waves at 4 distinct wavevectors, on a superlattice that is at least 10 Å across.", "The LO–TO splitting is from Born charges and ε∞ found by perturbation theory with PBEsol+U, on the crystal as relaxed in PBEsol+U, with a U of 6.2 eV on Ni and 3.5 eV on Ru, so the longitudinal modes and the highest frequency are less sure than the rest.", "The optical frequencies at Γ are without the shift of the longitudinal modes.", "The sums over the modes are given whether or not the crystal survives to each temperature, and leave out anharmonicity, thermal expansion and the spins' part.", "An instability between the calculated wavevectors could be missed, as could a weak one to a uniform strain.", "The Debye temperature is that of a Debye spectrum with the same mean frequency, and can lie far from the usual one, which rests on the sound waves.", "The dispersion's lines are in the reciprocal axes of the conventional cell, and run from Γ up to the wave that doubles the primitive cell. A point with * is interpolated, which is least sure for the lowest branches, and can make a real mode imaginary. At ζ = 0 the longitudinal modes have their shift for that direction.", "The remaining notes are on the crystal's structure and ground state.", "r²SCAN+U can choose the wrong magnetic order, or give one to a crystal that really has none."], "caution": "Some of these results are doubtful; see the notes after them.", "structure": {"cell": {"a": 5.315, "c": 10.381}, "sites": [["Ag", "2b", 0, 0, 0], ["Ni", "2c", "1/3", "2/3", 0.25], ["Ru", "2d", "2/3", "1/3", 0.25], ["F", "12i", 0.0012, 0.3558, 0.6485]], "relaxed_in": "r²SCAN+U (U = 2.4 eV on Ni)", "starting_structure": "a calculated one from the Alexandria database"}, "values": {"has_imaginary_modes": false, "highest_frequency_cm-1": 542, "optical_frequencies_at_gamma_cm-1": [45, 45, 69, 76, 76, 93, 93, 94, 114, 131, 131, 139, 139, 150, 156, 184, 188, 200, 200, 205, 205, 219, 222, 242, 242, 245, 245, 277, 277, 277, 277, 334, 334, 341, 345, 345, 347, 401, 401, 411, 411, 421, 421, 469, 469, 475, 475, 475, 507, 507, 531], "highest_longitudinal_frequency_at_gamma_cm-1": 542, "frequencies_at_zone_boundary_cm-1": {"A": [28, 28, 28, 28, 48, 48, 86, 86, 86, 86, 112, 112, 135, 135, 135, 135, 153, 153, 186, 186, 202, 202, 202, 202, 220, 220, 243, 243, 243, 243, 277, 277, 277, 277, 339, 339, 339, 339, 347, 347, 406, 406, 406, 406, 421, 421, 472, 472, 472, 472, 507, 507, 531, 531], "M": [40, 46, 50, 56, 71, 77, 80, 81, 84, 84, 93, 116, 128, 133, 150, 152, 155, 159, 169, 174, 177, 179, 195, 204, 205, 212, 231, 236, 248, 248, 280, 283, 296, 303, 318, 322, 365, 366, 380, 388, 400, 410, 414, 414, 420, 425, 462, 470, 485, 485, 506, 509, 513, 533], "L": [48, 48, 56, 56, 63, 63, 80, 80, 88, 88, 106, 106, 130, 130, 153, 153, 156, 156, 174, 174, 176, 176, 198, 198, 210, 210, 234, 234, 248, 248, 282, 282, 300, 300, 320, 320, 365, 365, 385, 385, 402, 402, 409, 409, 433, 433, 464, 464, 482, 482, 508, 508, 524, 524]}, "dispersion_cm-1": {"(ζ, 0, 0)": {"ζ = 0": [0, 0, 0, 45, 45, 69, 76, 76, 93, 94, 102, 114, 131, 131, 139, 139, 150, 156, 184, 188, 200, 202, 205, 205, 219, 221, 242, 242, 245, 250, 277, 277, 277, 277, 334, 334, 341, 345, 347, 352, 401, 401, 411, 421, 421, 428, 469, 469, 475, 475, 507, 507, 531, 542], "ζ = 1/4*": [25, 39, 44, 49, 65, 73, 79, 83, 86, 91, 102, 117, 122, 122, 136, 142, 148, 153, 173, 178, 200, 202, 210, 211, 213, 213, 235, 237, 242, 245, 278, 281, 288, 291, 323, 325, 356, 359, 363, 365, 405, 406, 415, 416, 418, 427, 467, 474, 480, 493, 507, 507, 509, 538], "ζ = 1/2": [40, 46, 50, 56, 71, 77, 80, 81, 84, 84, 93, 116, 128, 133, 150, 152, 155, 159, 169, 174, 177, 179, 195, 204, 205, 212, 231, 236, 248, 248, 280, 283, 296, 303, 318, 322, 365, 366, 380, 388, 400, 410, 414, 414, 420, 425, 462, 470, 485, 485, 506, 509, 513, 533]}, "(ζ, ζ, 0)": {"ζ = 0": [0, 0, 0, 45, 45, 69, 76, 76, 93, 94, 102, 114, 131, 131, 139, 139, 150, 156, 184, 188, 200, 202, 205, 205, 219, 221, 242, 242, 245, 250, 277, 277, 277, 277, 334, 334, 341, 345, 347, 352, 401, 401, 411, 421, 421, 428, 469, 469, 475, 475, 507, 507, 531, 542], "ζ = 1/3*": [59, 59, 64, 64, 72, 72, 79, 79, 79, 83, 92, 104, 132, 134, 141, 141, 147, 147, 177, 177, 190, 192, 193, 193, 223, 223, 228, 228, 242, 243, 277, 278, 304, 304, 318, 318, 375, 381, 392, 392, 396, 396, 407, 407, 409, 432, 462, 462, 494, 509, 509, 510, 510, 515], "ζ = 1/2": [40, 46, 50, 56, 71, 77, 80, 81, 84, 84, 93, 116, 128, 133, 150, 152, 155, 159, 169, 174, 177, 179, 195, 204, 205, 212, 231, 236, 248, 248, 280, 283, 296, 303, 318, 322, 365, 366, 380, 388, 400, 410, 414, 414, 420, 425, 462, 470, 485, 485, 506, 509, 513, 533]}, "(0, 0, ζ)": {"ζ = 0": [0, 0, 0, 45, 45, 69, 76, 76, 93, 93, 110, 114, 131, 131, 139, 139, 150, 156, 184, 189, 200, 200, 205, 205, 219, 221, 242, 242, 245, 245, 277, 277, 277, 277, 334, 334, 345, 345, 347, 348, 401, 401, 411, 411, 421, 421, 469, 469, 475, 475, 507, 507, 527, 531], "ζ = 1/4*": [15, 15, 26, 40, 40, 63, 80, 80, 91, 91, 111, 114, 132, 132, 137, 137, 151, 155, 185, 188, 201, 201, 204, 204, 220, 221, 242, 242, 245, 245, 277, 277, 277, 277, 335, 335, 343, 343, 347, 347, 402, 402, 410, 410, 421, 421, 470, 470, 474, 474, 507, 507, 528, 531], "ζ = 1/2": [28, 28, 28, 28, 48, 48, 86, 86, 86, 86, 112, 112, 135, 135, 135, 135, 153, 153, 186, 186, 202, 202, 202, 202, 220, 220, 243, 243, 243, 243, 277, 277, 277, 277, 339, 339, 339, 339, 347, 347, 406, 406, 406, 406, 421, 421, 472, 472, 472, 472, 507, 507, 531, 531]}}, "density_of_states": {"bin_width_cm-1": 40, "percent_of_modes": [2, 11, 9, 10, 8, 11, 7, 6, 4, 6, 11, 4, 8, 2]}, "mean_frequency_cm-1": 258, "mean_frequency_by_element_cm-1": {"Ag": 87, "Ni": 222, "Ru": 241, "F": 296}, "debye_temperature_of_the_mean_frequency_K": 496, "widest_gap_cm-1": 27, "branch_groups": [{"branches": 30, "range_cm-1": [0, 250], "kinetic_energy_percent": {"F": 52, "Ag": 20, "Ni": 15, "Ru": 14}}, {"branches": 4, "range_cm-1": [277, 305], "kinetic_energy_percent": {"F": 97}}, {"branches": 12, "range_cm-1": [316, 440], "kinetic_energy_percent": {"F": 86, "Ni": 12}}, {"branches": 8, "range_cm-1": [460, 542], "kinetic_energy_percent": {"F": 77, "Ru": 21}}], "zero_point_energy_meV_per_atom": 48.1, "vibrational_free_energy_meV_per_atom": {"50 K": 47, "100 K": 44, "200 K": 30, "298 K": 6, "600 K": -105, "1000 K": -311}, "vibrational_entropy_J_per_K_mol_atoms": {"50 K": 3.2, "100 K": 8.7, "200 K": 19.0, "298 K": 26.9, "600 K": 42.9, "1000 K": 55.3}, "isochoric_heat_capacity_J_per_K_mol_atoms": {"50 K": 5.3, "100 K": 11.1, "200 K": 18.3, "298 K": 21.4, "600 K": 23.9, "1000 K": 24.6}, "isochoric_specific_heat_at_298_K_J_per_g_K": 0.504, "mean_on_site_force_constant_N_per_m": {"Ag": 57, "Ni": 219, "Ru": 529, "F": 119}, "rms_displacement_along_one_axis_at_298_K_Å": {"Ag": 0.123, "Ni": 0.111, "Ru": 0.105, "F": 0.139}, "rms_displacement_along_one_axis_at_0_K_Å": {"Ag": 0.046, "Ni": 0.045, "Ru": 0.038, "F": 0.067}, "rms_displacement_by_axis_at_298_K_Å": {"Ag": {"c": 0.108, "perpendicular to c": 0.13}, "Ni": {"c": 0.131, "perpendicular to c": 0.1}, "Ru": {"c": 0.123, "perpendicular to c": 0.095}, "F": {"c": 0.154, "perpendicular to c": 0.13}}}, "ground_state": {"method": "r²SCAN+U", "program": "dft", "energy_above_hull_meV_per_atom": 56, "magnetic_order": "ferromagnetic", "kind_of_order_is_decided_in_this_method": false}, "notes_on_the_results": {"notes": ["Those differ slightly, which adds to the error of any difference between the runs, and can by itself fail a check.", "The zone's boundary is listed only where a wave doubles the cell. The softest mode there has 33% of its kinetic energy on F, 29% on Ru, 22% on Ag and 17% on Ni, and moves the atoms mostly perpendicular to c.", "The forces are those of its calculated ferromagnetic order at 0 K.", "The remaining notes are on the crystal's structure and ground state.", "The magnetic order is undecided, since the lowest states are too close to rank with confidence.", "The gap depends on the order: in r²SCAN+U and on the same k-points, another state, with opposed spins and no net moment, has a gap that is 0.06 eV wider.", "The crystal has moments on Ru, which has no U, and in our tests on such compounds the gap in r²SCAN+U was typically a third of HSE06's.", "The ground state leaves out spin–orbit coupling, which is strong on Ru, and can change or remove the moments, and with them the order and any gap."]}, "run_times": {"this_property": ["r²SCAN+U single point, 48 runs (spin-polarised): from 15 s (18 atoms, 256 k-points) to 9.2 min (36 atoms, 128 k-points) on 16 vCPUs, summing to 3.1 h.", "PBEsol+U single point (18 atoms, 48 k-points, spin-polarised): 40 s on 4 vCPUs (Intel Xeon).", "PBEsol+U search for the lowest filling of the orbitals, 2 runs (18 atoms, 12 k-points, spin-polarised, light settings): 9 s to 5.8 min each on 4 vCPUs (Intel Xeon).", "PBEsol+U single point, 4 runs (18 atoms, spin-polarised): from 11 s (32 k-points, light settings) to 37 s (196 k-points) on 4 vCPUs (Intel Xeon), summing to 78 s.", "PBEsol+U relaxation (18 atoms, 48 k-points, spin-polarised, 5 steps): 41 s on 4 vCPUs (Intel Xeon).", "PBEsol+U single point with band energies, 2 runs (18 atoms, 196 k-points, spin-polarised): 17 s (bands at 36 k-points) and 20 s (bands at 21 k-points) on 16 vCPUs (Intel Xeon).", "PBEsol+U DFPT permittivity and Born charges with their ground state (18 atoms, 75 k-points, 144-point k-mesh for the field's response in a reduced basis, spin-polarised): 5.1 min on 16 vCPUs (Intel Xeon).", "phonopy, phonon spectrum and thermal properties from given force constants (18 atoms): 6 s on 4 vCPUs (AMD EPYC).", "phonopy, phonon density of states from given force constants (18 atoms): 4 s on 4 vCPUs (AMD EPYC).", "phonopy, phonon dispersion from given force constants (18 atoms): 2 s on 4 vCPUs (AMD EPYC).", "Together these used 52 vCPU-hours."]}}